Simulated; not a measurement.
{"formula": "TiMoGaC", "space_group": "P-6m2", "property": "plasma frequency and Fermi velocity", "method": {"name": "r²SCAN", "program": "The DFT code and BoltzTraP2 26.3.1", "known_error": "In our tests on 28 metals, its plasma frequencies missed the measured ones by 13% in the median and were mostly too high, most of all in the magnets Fe and FeSn, at 1.7 and 2.6 times the measured."}, "notes": ["BoltzTraP2 interpolated the bands from 156 irreducible k-points. The sums over the Fermi surface are at 300 K, without spin–orbit coupling. The plasma frequency is Drude's, unscreened. All electrons are taken to have one mean free path λ, which isn't calculated. Correlations that make electrons heavier are left out."], "structure": {"cell": {"a": 3.046, "c": 13.199}, "sites": [["Ti", "2g", 0, 0, 0.3361], ["Mo", "2h", "1/3", "2/3", 0.1604], ["Ga", "1a", 0, 0, 0], ["Ga", "1d", "1/3", "2/3", 0.5], ["C", "2i", "2/3", "1/3", 0.2506]], "relaxed_in": "r²SCAN", "starting_structure": "a calculated one from the Open Quantum Materials Database"}, "values": {"plasma_frequency_eV": 3.45, "rms_fermi_velocity_1e5_m_per_s": 3.54, "resistivity_times_mean_free_path_1e-16_ohm_m2": 16.3, "lowest_plasma_frequency_eV": 1.96, "highest_plasma_frequency_eV": 3.99, "resistivity_times_mean_free_path_along_best_axis_1e-16_ohm_m2": 12.9, "resistivity_times_mean_free_path_along_worst_axis_1e-16_ohm_m2": 34.3}, "ground_state": {"method": "r²SCAN", "program": "dft", "energy_above_hull_meV_per_atom": 31, "magnetic_order": "none"}, "notes_on_the_results": {"notes": ["The plasma frequency is 3.99 eV in the ab plane and 1.96 along c, with a root mean square of 3.45. On their own k-mesh, these sums have 0.48 states per eV and atom at the Fermi level.", "The resistivity times λ is 12.9 × 10⁻¹⁶ Ω m² in the ab plane and 34.3 along c, with a harmonic mean of 16.3."]}, "run_times": {"this_property": ["r²SCAN single point with band energies, 2 runs (8 atoms, 507 k-points): 16 s (bands at 81 k-points) and 21 s (bands at 156 k-points) on 4 vCPUs (AMD EPYC).", "r²SCAN single point with band energies (8 atoms, 507 k-points, bands at 320 k-points): 16 s on 16 vCPUs (AMD EPYC).", "BoltzTraP2, band interpolation and Boltzmann transport, 2 runs (8 atoms, 4 bands): 5 s (81 irreducible k-points) and 5 s (156 irreducible k-points) on 4 vCPUs (AMD EPYC).", "Together these used 7.4 vCPU-minutes."]}}